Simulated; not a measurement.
{"film": "amorphous In–Ga–Zn oxide (In:Ga:Zn = 1:3:2)", "defect": "an oxygen vacancy", "method": "Plane-wave PAW DFT in VASP 6.6.1, with the potentials In_d, Ga_d_GW, Zn, O and H, at 450 eV, in a periodic amorphous cell of about 72 metal atoms, made self-consistent at the one k-point (¼, ¼, ¼). Each run begins with a rough one in PBEsol, which in a charged cell gives a BRMIX warning, as it starts from neutral atoms. Every run is a single point at a structure that r²SCAN relaxed in our DFT code, in a cell that a learned potential had quenched. A defect's structure is a minimum from a search about one site. It needn't be the lowest there, nor its charge the stable one. The cell has one defect for about 100 O, and a uniform background cancels any charge. Its O are matched to the perfect film's by the least movement, which also names any vacant site, and a distance from the defect is from the nearest of that site and its H. The O K edge is the absorption of X-rays by one O's 1s electron, in the dipole approximation, as the mean of three polarisations. The cell is made self-consistent, without spin, with a whole 1s electron or half of one taken from that O and from the cell, in the meta-GGA r²SCAN or LAK. With that density held, the empty levels are found at four special k-points. A line's energy is its level, plus the cost in total energy of the whole hole in the same functional, plus one constant for each method, which puts crystalline ZnO's highest peak at 537.6 eV, the median of seven published spectra, which span 1.1 eV. Lines are Gaussians, 1 eV wide at half height, and there are no vibrations or excitations of a second electron. Everything is for 528 to 548 eV. The edge is where the cross-section first reaches 0.25 Mb, the mean energy is weighted by it, and a peak is a maximum that stands out by 3% of the highest. An initial-state shift is the depth of r²SCAN's 1s level with no hole, less the mean in the perfect cell. For that, the levels of the half of the atoms that lie furthest from the defect are aligned with the perfect cell's. The O is the hydroxyl's, or at a vacancy the one within 4 Å whose level the vacancy changes most, up or down. It's compared with the O at the same site of the perfect film. A film's spectrum would be the mean over all its O. The initial-state shifts aren't corrected for the charged defect's periodic images or background. In, Ga and Zn count as bonded to O within 2.65, 2.35 and 2.5 Å, and to H within 2.45, 2.2 and 2.25, and H to O within 1.3.", "film's_making": "The film is modelled by 8 cubic, periodic and stoichiometric cells of 168 atoms, with no surface and no hydrogen of their own. A learned potential cooled each from a melt, at 10 K/ps from 1,900 to 700 K, at no pressure. r²SCAN relaxed the cells to zero pressure, though a cube keeps a shear stress of about 1 GPa, and aged them: it put a vacancy (neutral, and +2) or a proton at each O, or a hydride beside each metal atom, relaxed, undid that and relaxed again, and kept any form that was over 0.04 eV lower with no O–O or metal–metal bond. A wider search can still find lower ones. A sputtered or ALD film isn't made so, and its structure may differ.", "known_errors": "At three sites in r²SCAN with a whole hole, a 3×3×3 mesh in place of the four k-points changed the cross-section by 1% on average, and moved the edge and peaks by at most 0.1 eV, though a faint peak can come or go. No larger cell was tried, and no second code has repeated a spectrum.", "lab_check": "Six measured peaks of crystalline β-Ga₂O₃, In₂O₃ and Mg(OH)₂ were compared with our nearest ones. On the scale that we had fixed beforehand, from the highest peaks of ZnO and MgO, r²SCAN's with a whole hole were 1.0 eV off on average, or 30% of the peaks' spacing, which misses our bar of 15%. That matched different peaks of MgO, so after seeing the spectra we set the scale here on ZnO alone. On it the miss is 0.5 eV (15%) with a whole hole in either functional, which is no fresh test. Half a hole does as well on the oxides, but gives no separate first peak in the hydroxide. The heights weren't checked, and we found no measured spectrum of a film like these or of a defect.", "series": "O K edges: oxygen vacancies in amorphous In–Ga–Zn oxide (In:Ga:Zn = 1:3:2)", "cell": {"name": "cell 1, site 87", "atoms_with_no_defect": "In12 Ga36 Zn24 O96", "side_Å": 12.82, "film's_density_g/cm³": 5.48}, "charge": "+2", "metals_about_the_vacant_site_in_the_perfect_film": "In2GaZn", "atoms_within_4_Å_of_the_defect_or_described_below,_by_their_numbers_in_this_cell,_xyz_in_Å": "the vacant site: 0.00 0.00 0.00; In 8: 1.46 -1.11 1.04; Ga 16: -0.87 -1.67 -1.04; O 166: -0.29 0.65 2.27; O 134: -0.25 -2.28 0.65; O 117: -2.31 -0.71 -0.32; Zn 60: -2.08 0.09 1.44; O 139: 0.90 -1.76 -1.73; O 106: 2.79 0.51 0.53; O 153: -0.97 2.35 -1.44; O 148: -1.10 -0.31 -2.83; Zn 48: 0.83 -0.72 -3.41; In 9: 0.90 2.77 -2.10; Ga 29: -1.77 1.42 -2.80; O 123: 1.47 1.03 -3.14; O 116: 1.30 -1.52 3.08; Ga 22: -0.06 2.48 2.72; Ga 37: -0.41 -0.89 3.60; O 118: -2.12 -1.35 2.89; O 140: 2.90 -2.50 0.63; O 147: 0.81 3.60 1.47; O 156: -1.74 -2.81 -2.22", "O": "atom 166", "is": "the most changed O within 4 Å", "neighbours_(and_how_many_O_each_metal_has)": "Ga at 1.90 Å (4 O), Ga at 2.04 Å (5 O), Zn at 2.05 Å (4 O)", "from_the_defect_Å": 2.38, "in_the_perfect_film": "Ga at 1.84 Å (4 O), Ga at 1.93 Å (5 O), Zn at 2.04 Å (5 O)", "moved_from_there_Å": 0.4, "initial-state_shift_in_r²SCAN_eV": 0.34, "of_which_the_change_from_the_perfect_film_eV": 0.66, "absorption_in_the_perfect_film": {"cross-section_in_Mb_at_every_0.5_eV_from_528_eV": {"r²SCAN, whole hole": "0.00 0.00 0.00 0.00 0.00 0.00 0.03 0.10 0.26 0.47 0.69 0.87 0.87 0.77 0.77 0.85 0.85 0.72 0.66 0.74 0.74 0.68 0.69 0.72 0.69 0.63 0.61 0.59 0.50 0.45 0.48 0.51 0.45 0.40 0.41 0.42 0.41 0.34 0.29 0.29 0.31", "r²SCAN, half a hole": "0.00 0.00 0.00 0.00 0.00 0.02 0.07 0.15 0.26 0.39 0.55 0.74 0.83 0.76 0.77 0.91 0.94 0.81 0.81 0.90 0.85 0.79 0.80 0.85 0.83 0.81 0.84 0.76 0.63 0.60 0.66 0.65 0.56 0.52 0.52 0.52 0.46 0.38 0.36 0.36 0.36", "LAK, whole hole": "0.00 0.00 0.00 0.00 0.00 0.01 0.04 0.13 0.30 0.51 0.72 0.84 0.80 0.73 0.75 0.82 0.83 0.71 0.65 0.74 0.71 0.64 0.66 0.68 0.65 0.60 0.59 0.57 0.48 0.42 0.46 0.50 0.46 0.41 0.40 0.42 0.40 0.33 0.29 0.29 0.31"}, "peaks_in_eV_(and_Mb)": {"r²SCAN, whole hole": "533.7 (0.90), 535.8 (0.87), 537.7 (0.76), 539.5 (0.72), 543.4 (0.51)", "r²SCAN, half a hole": "533.9 (0.83), 535.8 (0.96), 537.5 (0.90), 539.6 (0.86), 541.0 (0.84), 543.2 (0.67)", "LAK, whole hole": "533.6 (0.85), 535.8 (0.84), 537.6 (0.75), 539.5 (0.68), 543.5 (0.50)"}, "edge_eV": {"r²SCAN, whole hole": 531.98, "r²SCAN, half a hole": 531.94, "LAK, whole hole": 531.88}, "mean_energy_eV": {"r²SCAN, whole hole": 538.83, "r²SCAN, half a hole": 539.23, "LAK, whole hole": 538.8}}, "absorption_with_the_defect": {"cross-section_in_Mb_at_every_0.5_eV_from_528_eV": {"r²SCAN, whole hole": "0.00 0.00 0.00 0.00 0.00 0.00 0.02 0.10 0.35 0.67 0.85 0.97 0.99 0.91 0.85 0.86 0.95 0.94 0.77 0.66 0.66 0.65 0.67 0.66 0.59 0.52 0.45 0.39 0.33 0.29 0.28 0.29 0.30 0.32 0.31 0.29 0.30 0.33 0.35 0.35 0.35", "r²SCAN, half a hole": "0.00 0.00 0.00 0.00 0.00 0.02 0.07 0.21 0.39 0.54 0.68 0.84 0.95 0.95 0.89 0.97 1.14 1.15 0.99 0.91 0.86 0.83 0.86 0.86 0.80 0.72 0.62 0.52 0.42 0.38 0.37 0.37 0.39 0.38 0.35 0.34 0.35 0.37 0.38 0.37 0.38", "LAK, whole hole": "0.00 0.00 0.00 0.00 0.00 0.01 0.03 0.15 0.43 0.72 0.86 0.94 0.93 0.87 0.85 0.86 0.93 0.91 0.72 0.62 0.63 0.63 0.63 0.61 0.55 0.49 0.42 0.37 0.33 0.28 0.28 0.29 0.32 0.33 0.31 0.29 0.31 0.34 0.35 0.34 0.34"}, "peaks_in_eV_(and_Mb)": {"r²SCAN, whole hole": "533.8 (1.00), 536.2 (0.97)", "r²SCAN, half a hole": "534.2 (0.97), 536.2 (1.18), 539.2 (0.87)", "LAK, whole hole": "533.7 (0.95), 536.2 (0.95), 544.4 (0.33)"}, "edge_eV": {"r²SCAN, whole hole": 531.83, "r²SCAN, half a hole": 531.62, "LAK, whole hole": 531.71}, "mean_energy_eV": {"r²SCAN, whole hole": 538.17, "r²SCAN, half a hole": 538.44, "LAK, whole hole": 538.13}}, "change_from_the_perfect_film_eV": {"edge": {"r²SCAN, whole hole": -0.15, "r²SCAN, half a hole": -0.32, "LAK, whole hole": -0.17}, "mean energy": {"r²SCAN, whole hole": -0.66, "r²SCAN, half a hole": -0.78, "LAK, whole hole": -0.67}}, "run_times": ["r²SCAN ground state, with core levels and field gradients, in VASP, 2 runs (167 to 168 atoms): 764 to 1,156 s each on 16 vCPUs (AMD EPYC, Intel Xeon).", "r²SCAN single point with a core hole, and its absorption at that density, in VASP, 2 runs (167 to 168 atoms): 2,881 to 3,030 s each on 16 vCPUs (AMD EPYC, Intel Xeon).", "r²SCAN single point with half a core hole, and its absorption at that density, in VASP, 2 runs (167 to 168 atoms): 2,351 to 2,374 s each on 16 vCPUs (Intel Xeon).", "LAK single point with a core hole, and its absorption at that density, in VASP, 2 runs (167 to 168 atoms): 2,116 to 2,909 s each on 16 vCPUs (AMD EPYC, Intel Xeon).", "LAK ground state, with core levels and field gradients, in VASP, 2 runs (167 to 168 atoms): 639 to 886 s each on 16 vCPUs (AMD EPYC, Intel Xeon)."]}